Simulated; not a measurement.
{"formula": "Mn3Si4", "space_group": "I4/mmm", "property": "optical response and colour of a metal", "method": {"name": "r²SCAN", "program": "dft", "known_error": "In our tests on 21 metals, its reflectance near 633 nm missed the measured one by 4 percentage points in the median, but by 19 to 28 in copper, TiN and AuAl₂, and in an earlier test by 38 in VN."}, "notes": ["The spectrum is that of independent particles, without local fields or spin–orbit coupling. The free electrons' damping isn't calculated, but taken as 0.1 eV. The transitions between bands are smeared by 0.1 eV, and their lifetimes, which would smooth peaks and dips, are left out.", "A reflectance is a flat surface's at normal incidence, and the colour is that of its mirror reflection in daylight. They and ε are means over polarisations. The film is free-standing and has that mean ε, and the sunlight is AM1.5G. The sphere is far smaller than the wavelength, and a value for a range is a mean over photon energy.", "These are the figures of the magnetic order that is given, and can change much with that order. The plasma energy and colour can be far off if the moments are false.", "The lowest plasmon is taken as the first energy at which ε₁ rises through zero with an ε₂ under 2, or under 5 if that zero is sharp. The strongest peak of energy loss can lie far higher. Over 8 eV ε₁ often grazes zero, so the plasmon can be many eV wide, and another zero could have counted. Its energy hasn't been tested against measurement.", "The remaining notes are on the crystal's structure and ground state.", "r²SCAN can give a metal moments that are too large, or that the real one lacks, and can choose the wrong order."], "caution": "The crystal's structure or ground state is in some doubt; see the notes after the results.", "values": {"unscreened_plasma_energy_of_free_electrons_eV": 2.93, "least_unscreened_plasma_energy_over_polarisations_eV": 1.36, "polarisation_of_plasmon_and_onset": "across c", "lowest_plasmon_eV": 23.64, "interband_onset_eV": null, "reflectance_percent": {"450 nm": 45, "550 nm": 48, "633 nm": 47, "650 nm": 46}, "permittivity_at_633_nm": {"ε1": 19, "ε2": 16}, "interband_ε2": {"0.5 eV": 17, "0.75 eV": 12, "1 eV": 11, "1.25 eV": 12, "1.5 eV": 9.7, "2 eV": 17, "3 eV": 13, "5 eV": 15}, "colour_CIELAB": {"L*": 75, "a*": -2, "b*": 3, "C*": 3}, "sunlight_absorbed_by_an_opaque_piece_percent": 55, "daylight_through_a_10_nm_film_percent": 22, "width_of_hyperbolic_range_eV": 0.0, "absorption_of_a_small_sphere_in_water_um2_per_um3": {"400 to 700 nm": 9.0, "700 to 1350 nm": 3.6}, "mean_interband_ε2_from_800_to_2500_nm": 12}, "structure": {"cell": {"a": 2.875, "c": 18.379}, "sites": [["Mn", "2a", 0, 0, 0], ["Mn", "4e", 0, 0, 0.1504], ["Si", "4e", 0, 0, 0.2894], ["Si", "4e", 0, 0, 0.4277]], "relaxed_in": "r²SCAN", "starting_structure": "a calculated one from the Alexandria database"}, "ground_state": {"method": "r²SCAN", "program": "dft", "energy_above_hull_meV_per_atom": 92, "magnetic_order": "ferromagnetic", "kind_of_order_is_decided_in_this_method": false}, "notes_on_the_results": {"notes": ["The free electrons' plasma energy is 2.93 eV (3.5 across c and 1.4 along c). The plasmon is given for light polarised across c, where the crystal conducts best. That polarisation's ε₁ first rises through zero at 0.85 eV, but with an ε₂ of 9.7 that is too damped to count as a plasmon. The lowest zero that is sharp, or has little loss, is the plasmon at 23.64 eV.", "Up to 8 eV, the mean ε₂ of the transitions between bands has local peaks of 19 at 2.4 eV and 20 at 7.0 eV. For light polarised across c, the ε₂ of the transitions between bands is already over 1 at 0.3 eV, the lowest energy that is looked at, so no onset is given. A clear window, in which it stays under 1 just above the plasmon, is looked for only where the plasmon lies under 5 eV.", "At 633 nm, depending on the polarisation, it reflects 46% across c and 49% along c, a contrast of 3 points.", "Between 0.5 and 5 eV, a small sphere of it in water absorbs with its most prominent peak at 0.87 eV, where its cross-section for each volume is 6.1 μm² per μm³ and ε is 0.60 + 9.3i for the polarisation that absorbs most. By 5 eV that cross-section has risen further, to 20. The sphere's plasmon needs ε₁ near −3.5 and a small ε₂.", "From 0.3 eV, the lowest energy that is looked at, to 0.85 eV, ε₁ is negative for one polarisation and positive for another, and that is the widest of several such stretches. But to count as hyperbolic it has to be larger in size than ε₂ in both, and no such range is 0.05 eV wide. Within that stretch it comes nearest at 0.65 eV, where ε is −12 + 14i across c and 17 + 20i along c.", "The remaining notes are on the crystal's structure and ground state.", "The magnetic order is undecided, since the lowest states are too close to rank with confidence."]}, "run_times": {"this_property": ["r²SCAN single point with independent-particle optics (7 atoms, 1,600 k-points, 41 empty bands, spin-polarised): 30 min on 4 vCPUs (Intel Xeon)."]}}